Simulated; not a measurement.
{"formula": "Ti4ZnC2As", "space_group": "P-6m2", "property": "plasma frequency and Fermi velocity", "method": {"name": "r²SCAN", "program": "The DFT code and BoltzTraP2 26.3.1", "known_error": "In our tests on 28 metals, its plasma frequencies missed the measured ones by 13% in the median and were mostly too high, most of all in the magnets Fe and FeSn, at 1.7 and 2.6 times the measured."}, "notes": ["BoltzTraP2 interpolated the bands from 425 irreducible k-points. The sums over the Fermi surface are at 300 K, without spin–orbit coupling. The plasma frequency is Drude's, unscreened. All electrons are taken to have one mean free path λ, which isn't calculated. Correlations that make electrons heavier are left out."], "structure": {"cell": {"a": 3.117, "c": 12.841}, "sites": [["Ti", "2g", 0, 0, 0.3507], ["Ti", "2h", "1/3", "2/3", 0.173], ["Zn", "1a", 0, 0, 0], ["C", "2i", "2/3", "1/3", 0.2603], ["As", "1d", "1/3", "2/3", 0.5]], "relaxed_in": "r²SCAN", "starting_structure": "a calculated one from the Open Quantum Materials Database"}, "values": {"plasma_frequency_eV": 3.57, "rms_fermi_velocity_1e5_m_per_s": 3.01, "resistivity_times_mean_free_path_1e-16_ohm_m2": 13.0, "lowest_plasma_frequency_eV": 2.07, "highest_plasma_frequency_eV": 4.12, "resistivity_times_mean_free_path_along_best_axis_1e-16_ohm_m2": 10.2, "resistivity_times_mean_free_path_along_worst_axis_1e-16_ohm_m2": 29.2}, "ground_state": {"method": "r²SCAN", "program": "dft", "energy_above_hull_meV_per_atom": 104, "magnetic_order": "none"}, "notes_on_the_results": {"notes": ["The plasma frequency is 4.12 eV in the ab plane and 2.07 along c, with a root mean square of 3.57. On their own k-mesh, these sums have 0.72 states per eV and atom at the Fermi level.", "The resistivity times λ is 10.2 × 10⁻¹⁶ Ω m² in the ab plane and 29.2 along c, with a harmonic mean of 13.0."]}, "run_times": {"this_property": ["r²SCAN single point with band energies, 2 runs (8 atoms, 507 k-points): 17 s (bands at 81 k-points) and 21 s (bands at 144 k-points) on 4 vCPUs (Intel Xeon).", "r²SCAN single point with band energies, 3 runs (8 atoms, 507 k-points): from 6 s (bands at 425 k-points) to 21 s (bands at 320 k-points) on 16 vCPUs, summing to 41 s.", "BoltzTraP2, band interpolation and Boltzmann transport, 3 runs (8 atoms, 5 bands): from 5 s (81 irreducible k-points) to 6 s (425 irreducible k-points) on 4 vCPUs (Intel Xeon), summing to 16 s.", "Together these used 15 vCPU-minutes."]}}